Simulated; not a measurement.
{"formula": "PdAs2", "space_group": "Pnnm", "property": "plasma frequency and Fermi velocity", "method": {"name": "r²SCAN", "program": "The DFT code and BoltzTraP2 26.3.1", "known_error": "In our tests on 28 metals, its plasma frequencies missed the measured ones by 13% in the median and were mostly too high, most of all in the magnets Fe and FeSn, at 1.7 and 2.6 times the measured."}, "notes": ["BoltzTraP2 interpolated the bands from 2000 irreducible k-points. The sums over the Fermi surface are at 300 K, without spin–orbit coupling. The plasma frequency is Drude's, unscreened. All electrons are taken to have one mean free path λ, which isn't calculated. Correlations that make electrons heavier are left out."], "caution": "The crystal's structure or ground state is in some doubt; see the notes after the results.", "values": {"plasma_frequency_eV": 3.46, "rms_fermi_velocity_1e5_m_per_s": 5.85, "resistivity_times_mean_free_path_1e-16_ohm_m2": 25.9, "lowest_plasma_frequency_eV": 3.11, "highest_plasma_frequency_eV": 3.68, "resistivity_times_mean_free_path_along_best_axis_1e-16_ohm_m2": 23.1, "resistivity_times_mean_free_path_along_worst_axis_1e-16_ohm_m2": 31.2}, "structure": {"cell": {"a": 4.853, "b": 6.059, "c": 3.843}, "sites": [["Pd", "2a", 0, 0, 0], ["As", "4g", 0.1992, 0.3788, 0]], "relaxed_in": "r²SCAN", "starting_structure": "a calculated one from the Alexandria database"}, "ground_state": {"method": "r²SCAN", "program": "dft", "energy_above_hull_meV_per_atom": 22, "magnetic_order": "none"}, "notes_on_the_results": {"notes": ["The plasma frequency is 3.68 eV along c, 3.57 along a and 3.11 along b, with a root mean square of 3.46. On their own k-mesh, these sums have 0.25 states per eV and atom at the Fermi level.", "The resistivity times λ is 23.1 × 10⁻¹⁶ Ω m² along c, 24.7 along a and 31.2 along b, with a harmonic mean of 25.9.", "The remaining notes are on the crystal's structure and ground state.", "The crystal lies 22 meV per atom above another structure of this formula, a measured one (COD 9012346) in space group Pa-3."]}, "run_times": {"this_property": ["r²SCAN single point with band energies (6 atoms, 400 k-points, bands at 120 k-points): 19 s on 4 vCPUs (Intel Xeon).", "r²SCAN single point with band energies, 6 runs (6 atoms, 400 k-points): from 4 s to 21 s (both of those: bands at 320 k-points) on 16 vCPUs, summing to 85 s.", "BoltzTraP2, band interpolation and Boltzmann transport, 4 runs (6 atoms, 6 bands): from 7 s (120 irreducible k-points) to 30 s (2,000 irreducible k-points) on 4 vCPUs (AMD EPYC), summing to 54 s.", "Together these used 28 vCPU-minutes."]}}